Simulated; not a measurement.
{"formula": "V8CN2", "space_group": "C2/m", "property": "orbital make-up of the electronic states", "method": {"name": "r²SCAN, with Löwdin's projections of the states", "program": "our DFT code", "known_error": "In our tests on 61 crystals, our DFT code and VASP agreed within 0.05 eV on a centre and 1 point on a share nine times in ten, but another choice of orbitals often changes a share by 10 to 60% of itself, and typically moves a centre by 0.1 eV, or by 0.3 for an early metal's d and 0.7 for a metal's p."}, "notes": ["Our DFT code projects the states on free atoms' orbitals, made orthogonal by Löwdin's method, and our own script averages over energy, so counts and shares are approximate.", "A shell's centre is the mean energy of the middle 80% of its filled states, over all its element's atoms, and its marks are the means around their 10% and 90% points. Its count includes its share of the bonds, so a formally empty shell has one too.", "What a shell has below the lowest energy that is counted, as in the 2s bands of N, O and F, is left out, so its count can be short.", "Energies are from the Fermi level, and states are counted down to −12 eV. A shell may have gaps between its marks, so its centre is a mean and needn't be a level. Weight in a distant band can pull a mark far out, and the centre too.", "Densities of states are of both spins, and are converged to about 5%, except beside narrow peaks and in dips. Those at the Fermi level are averaged over about 0.1 eV, so beside a steep edge they take in its tail.", "The rest of the states lies in shells that aren't named, such as most elements' outer s, or in no orbital, as between the atoms. Most metals' empty p shells aren't projected on, so their neighbours' counts and shares take in part of that weight."], "structure": {"cell": {"a": 8.763, "b": 6.69, "c": 4.217, "beta": 92.44}, "sites": [["V", "4i", 0.1623, 0, 0.707], ["V", "4i", 0.385, 0, 0.2392], ["V", "8j", 0.1188, 0.2124, 0.2375], ["C", "2a", 0, 0, 0], ["N", "4i", 0.3867, 0, 0.7379]], "relaxed_in": "r²SCAN", "starting_structure": "a calculated one from the Alexandria database"}, "values": {"filled_shells": {"V 3d": {"electrons_per_atom": 3.8, "centre_eV": -2.1, "lower_mark_eV": -5.5, "upper_mark_eV": -0.5}, "C 2p": {"electrons_per_atom": 3.4, "centre_eV": -4.59, "lower_mark_eV": -6.0, "upper_mark_eV": -2.6}, "N 2p": {"electrons_per_atom": 4.1, "centre_eV": -6.16, "lower_mark_eV": -7.2, "upper_mark_eV": -3.9}}, "states_at_the_fermi_level_per_eV_per_atom": 0.61, "mean_states_per_eV_per_atom_in_ranges_from_the_fermi_level": {"−1.5 to 0 eV": 0.71, "−0.3 to 0 eV": 0.57, "0 to 0.3 eV": 0.73, "0 to 1.5 eV": 0.99}, "shares_at_the_fermi_level_percent": {"V 3d": 94, "N 2p": 2, "C 2p": 1, "the rest": 3}, "states_at_the_fermi_level_per_eV_per_atom_of_its_element": {"V 3d": 0.78, "C 2p": 0.058, "N 2p": 0.072}}, "ground_state": {"method": "r²SCAN", "program": "our DFT code", "energy_above_hull_meV_per_atom": 84, "magnetic_order": "none"}, "notes_on_the_results": {"notes": ["Within 1.5 eV of the Fermi level the density of states, per eV and atom and averaged over about 0.1 eV, is highest (1.35) at the upper end of that range. Within 1.5 eV of the Fermi level it is lowest (0.52) at −0.50 eV."]}, "run_times": {"this_property": ["Our DFT code, r²SCAN single point with density of states (11 atoms, 441 k-points, 2,704-point k-mesh for the density of states): 67 s on 16 vCPUs (Intel Xeon)."]}}